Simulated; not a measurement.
{"formula": "C30H16Cl2CuN4O4", "space_group": "P-1", "property": "relaxed structure and formation energy", "method": {"name": "r²SCAN+rVV10", "program": "dft", "known_error": "On molecular and organic crystals with hydrogen in our tests, none with a Hubbard U, it put 14 formation energies 0.1 eV per atom below their measured enthalpies, and made volumes 5% too small, on average. Its competing phases and elements may have used any of our builds. Put on one zero, their energies agreed within 0.13 meV per atom in nine of ten, but about one magnetic run in fifty ended in another state."}, "notes": ["The hull is built from a list of measured and predicted phases of these elements, in the same method. Most of those were relaxed by a learned potential and then loosely by DFT, which in a few left the potential's cell as it was.", "In our tests the cohesive energies of 22 transition metals missed by 0.4 eV per atom on average, and a compound carries its elements' errors in proportion.", "The formation energy leaves out zero-point energy, which matters with so much hydrogen.", "The cohesive energy is relative to free atoms, and not to free molecules.", "An organic compound can lie far above the hull and still keep, since its bonds change only over high barriers.", "The groups are judged by their atoms' distances, and leave out bonds to metals.", "A label such as N1 counts that element's sites, in the structure's order.", "The formation energy is relative to N₂ molecules, H₂ molecules, fcc Cu, graphite, O₂ molecules and Cl₂ molecules.", "Our list of phases has no other structure of this formula, so none was compared.", "r²SCAN binds monovalent Cu in halides too weakly against divalent Cu and the metal, by 0.3 to 0.5 eV for each Cu atom in our tests against measurement. So it makes the real CuCl, CuBr and CuI unstable, and halides with less Cu too stable.", "Without a U, the gap in r²SCAN+rVV10 of a compound with moments on an open d shell can be several times too narrow.", "r²SCAN+rVV10 can choose the wrong magnetic order, or give one to a crystal that really has none."], "caution": "Some of these results are doubtful; see the notes after them.", "structure": {"cell": {"a": 7.595, "b": 8.693, "c": 9.386, "alpha": 89.76, "beta": 105.27, "gamma": 97.3}, "sites": [["N", "2i", 0.1123, 0.0574, 0.8277], ["N", "2i", 0.2933, 0.2577, 0.7384], ["H", "2i", 0.0462, 0.4004, 0.4335], ["H", "2i", 0.0601, 0.2259, 0.231], ["H", "2i", 0.1548, 0.6851, 0.4006], ["H", "2i", 0.2523, 0.6509, 0.0267], ["H", "2i", 0.3236, 0.9493, 0.4307], ["H", "2i", 0.4235, 0.2385, 0.2802], ["H", "2i", 0.4511, 0.8416, 0.9194], ["H", "2i", 0.5146, 0.4886, 0.6227], ["Cu", "1a", 0, 0, 0], ["C", "2i", 0.0243, 0.8107, 0.6955], ["C", "2i", 0.0341, 0.7137, 0.582], ["C", "2i", 0.1244, 0.959, 0.7154], ["C", "2i", 0.1447, 0.7617, 0.4883], ["C", "2i", 0.1756, 0.3271, 0.9313], ["C", "2i", 0.1913, 0.1981, 0.8311], ["C", "2i", 0.232, 0.0096, 0.6177], ["C", "2i", 0.2421, 0.9093, 0.5056], ["C", "2i", 0.2742, 0.4639, 0.8848], ["C", "2i", 0.3098, 0.6158, 0.9398], ["C", "2i", 0.3251, 0.1688, 0.626], ["C", "2i", 0.3475, 0.4192, 0.7708], ["C", "2i", 0.4205, 0.722, 0.8791], ["C", "2i", 0.4572, 0.5233, 0.7093], ["C", "2i", 0.4918, 0.6762, 0.7659], ["O", "2i", 0.0933, 0.3092, 0.0265], ["O", "2i", 0.4148, 0.2249, 0.5442], ["Cl", "2i", 0.2762, 0.9463, 0.1366]], "relaxed_in": "r²SCAN+rVV10", "before_relaxation": {"source": "a measured one from the Crystallography Open Database", "space_group": "P-1", "cell": {"a": 7.842, "b": 8.778, "c": 9.49, "alpha": 90.29, "beta": 104.15, "gamma": 97.8}, "sites": [["N", "2i", 0.1123, 0.058, 0.827], ["N", "2i", 0.2899, 0.2563, 0.7373], ["H", "2i", 0.0262, 0.3826, 0.4298], ["H", "2i", 0.0412, 0.2209, 0.2414], ["H", "2i", 0.1515, 0.6969, 0.415], ["H", "2i", 0.2659, 0.6427, 0.0158], ["H", "2i", 0.3072, 0.9412, 0.441], ["H", "2i", 0.4433, 0.2554, 0.2742], ["H", "2i", 0.4457, 0.8192, 0.9136], ["H", "2i", 0.497, 0.4913, 0.6332], ["Cu", "1a", 0, 0, 0], ["C", "2i", 0.029, 0.8123, 0.6956], ["C", "2i", 0.0386, 0.7155, 0.583], ["C", "2i", 0.1247, 0.959, 0.714], ["C", "2i", 0.1442, 0.7636, 0.489], ["C", "2i", 0.1782, 0.326, 0.9316], ["C", "2i", 0.1898, 0.197, 0.8301], ["C", "2i", 0.2288, 0.0094, 0.6168], ["C", "2i", 0.2378, 0.9092, 0.5049], ["C", "2i", 0.2763, 0.462, 0.8856], ["C", "2i", 0.312, 0.6127, 0.9403], ["C", "2i", 0.3206, 0.1675, 0.6256], ["C", "2i", 0.3453, 0.4177, 0.7715], ["C", "2i", 0.4188, 0.7174, 0.8786], ["C", "2i", 0.4512, 0.521, 0.7091], ["C", "2i", 0.486, 0.6719, 0.7655], ["O", "2i", 0.0996, 0.3084, 0.0269], ["O", "2i", 0.4105, 0.2221, 0.5459], ["Cl", "2i", 0.2646, 0.9507, 0.1311]]}}, "values": {"formation_energy_eV_per_atom": -0.129, "energy_above_hull_meV_per_atom": 259, "cohesive_energy_eV_per_atom": 5.5, "band_gap_eV": 1.44, "gap_is_direct": true, "least_direct_gap_eV": 1.44, "density_g_per_cm3": 1.77, "volume_Å3_per_atom": 10.4, "magnetic_order": "ferromagnetic", "kind_of_order_is_decided_in_this_method": false, "net_moment_μB_per_formula_unit": 1.0, "covalent_groups_of_non_metals_per_formula_unit": {"C15H8N2O2": 2}, "dimensions_of_bonding": 0, "is_polar": false, "nearest_neighbours_Å": {"H–C": 1.08, "C–O": 1.22, "N–C": 1.29, "C–C": 1.38, "N–Cu": 2.05, "Cu–Cl": 2.26}, "neighbours": {"N1": "2 C at 1.29 and 1.39 Å (117° apart) and 1 Cu at 2.05 Å", "N2": "3 C (1 at 1.37, 1 at 1.40 and 1 at 1.42 Å)", "H1, H2, H3, H4, H5, H6, H7 and H8": "1 C at 1.08 to 1.09 Å", "Cu": "2 N at 2.05 Å (180° apart), 2 Cl at 2.26 Å and 2 O at 2.69 Å [CuN₂Cl₂ square]", "C1, C2, C4, C8, C10, C13, C14 and C15": "1 H at 1.08 to 1.09 Å and 2 C at 1.38 to 1.40 Å (C–C–C 117 to 122°)", "C3 and C12": "1 N at 1.39 to 1.42 Å and 2 C at 1.38 to 1.42 Å", "C5": "1 O at 1.22 Å and 2 C at 1.45 and 1.50 Å", "C6": "2 N at 1.29 and 1.37 Å and 1 C at 1.50 Å", "C7 and C9": "3 C at 1.39 to 1.46 Å", "C11": "1 O at 1.22 Å, 1 N at 1.40 Å and 1 C at 1.46 Å", "O1": "1 C at 1.22 Å and 1 Cu at 2.69 Å (C–O–Cu 99°)", "O2": "1 C at 1.22 Å", "Cl": "1 Cu at 2.26 Å"}, "shortest_distances_of_other_pairs_Å": {"Cu–C": 2.85}, "lowest_mixture_of_other_formulas": [{"formula": "C", "share_of_atoms": 0.5}, {"formula": "NH4Cl", "space_group": "P-43m", "share_of_atoms": 0.21, "formation_energy_eV_per_atom": -0.706, "structure_is_from": "the Materials Project"}, {"formula": "NH4HCO3", "space_group": "Pccn", "share_of_atoms": 0.175, "formation_energy_eV_per_atom": -0.965, "structure_is_from": "the Materials Project"}, {"formula": "NH4CH2O2N", "space_group": "Ibam", "share_of_atoms": 0.097, "formation_energy_eV_per_atom": -0.731, "structure_is_from": "the Materials Project"}, {"formula": "Cu", "share_of_atoms": 0.018}], "energy_above_that_mixture_meV_per_atom": 259}, "measured": ["Measured at an unlisted temperature: a = 7.842 Å, b = 8.778 Å, c = 9.490 Å, α = 90.29°, β = 104.15° and γ = 97.80° (Qin et al., New Journal of Chemistry, 2018; COD 7057645). The relaxed volume is 5.5% smaller. In the measured cell, the relaxed fractional coordinates put every atom but H within 0.11 Å of its measured place, and every H within 0.22 Å. A measured place of H is often rough, above all where it was found with X-rays, which hardly see H and put it too near the atom that it is bonded to."], "notes_on_the_results": {"notes": ["DFT reaches this structure both by itself and after a learned potential has taken the relaxation's first steps. No distortion of lower symmetry was looked for, except any that an order of spins or orbitals brings, so the crystal may be unstable against one.", "Another state ties with parallel spins, which are shown by convention.", "Its volume ends 5% smaller than in the measured structure from which it began. The calculation leaves out thermal and zero-point expansion.", "The strongest bonds, judged by their lengths, form separate CuC₃₀O₄N₄H₁₆Cl₂ groups, and the shortest contact between those is H–H at 2.27 Å. Between atoms other than H it is C–O at 3.13 Å.", "The magnetic order is undecided, since the lowest states are too close to rank with confidence. The spins lie 7.6 Å or more apart and hardly couple, so they would be paramagnetic at all but the lowest temperatures.", "The band gap is direct, at the zone-boundary point k = (0, 0, 0.5). Both edges of the gap belong to the majority spin. The conduction bands are as low at the zone-boundary point k = (0.5, 0, −0.5), to within 0.01 eV. Here k is in the reciprocal axes of the conventional cell."]}, "run_times": {"relaxation_and_ground_state": ["The learned potential PET-MAD, first guess at the structure, which DFT may not use (57 atoms): 38 s on 4 vCPUs (AMD EPYC).", "r²SCAN+rVV10 single point, 16 runs: from 6 s (57 atoms, 12 k-points, light settings) to 26 s (114 atoms, 6 k-points, spin-polarised, light settings) on 16 vCPUs, summing to 4.3 min.", "r²SCAN+rVV10 relaxation, 6 runs (spin-polarised): from 19 s (57 atoms, 12 k-points, 8 steps) to 2.2 min (114 atoms, 40 k-points, 2 steps) on 16 vCPUs, summing to 5.8 min.", "r²SCAN+rVV10 single point with band energies, 2 runs (57 atoms, 80 k-points, spin-polarised): 54 s (bands at 77 k-points) and 69 s (bands at 36 k-points) on 16 vCPUs.", "Together these used 3.3 vCPU-hours."]}}